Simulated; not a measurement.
{"formula": "Fr2OsO2F4", "space_group": "C2/m", "property": "refractive index and optical absorption", "method": {"name": "r²SCAN by independent particles, moved to HSE06's gap, without excitons, local fields, phonons or spin–orbit coupling", "program": "dft", "known_error": "In our tests on 54 crystals with direct gaps over 1.2 eV, it missed the refractive index measured below the gap by 3% on average, while Abbe numbers were about a quarter too high, and absorption near the edge was often only half the measured."}, "notes": ["If p, d or f levels of Os form a band edge, spin–orbit coupling mixes them, which can brighten a weak or forbidden transition, though not one that parity forbids, and can shrink the spread between polarisations.", "If this gap lies between the filled and the empty d levels of Os, excitations within that shell can absorb light far below it.", "The onsets share the error of HSE06's gap. In our tests on 13 compounds of Ru, Rh or Os without moments, to which it gave under 2.3 eV, HSE06's gap was always wider than the measured one, by 0.35 eV on average.", "Coordinates of k are in the reciprocal axes of the conventional cell.", "The remaining notes are on the crystal's structure and ground state.", "Nearly all the compounds of Fr from which the hull is built are copies of like elements' compounds, so a missing competing phase is likelier than usual.", "The gap in r²SCAN is typically 20 to 30% too narrow, by our tests."], "caution": "Some of these results are doubtful; see the notes after them.", "structure": {"cell": {"a": 10.926, "b": 6.477, "c": 5.08, "beta": 90.34}, "sites": [["Fr", "4i", 0.335, 0, 0.7012], ["Os", "2a", 0, 0, 0], ["O", "4i", 0.1263, 0, 0.2095], ["F", "8j", 0.0771, 0.2249, 0.7936]], "relaxed_in": "r²SCAN", "starting_structure": "a guess, made by putting other elements into another crystal's structure, with its cell estimated from like compounds, by learned potentials and a fit to DFT's volumes"}, "values": {"refractive_index_at_long_wavelengths": 1.76, "electronic_permittivity": 3.11, "refractive_index_at_589_nm": 1.8, "refractive_index_at_589_nm_by_polarisation": {"at 37° from c": 1.63, "along b": 1.65, "at 37° from a": 2.08}, "birefringence_at_long_wavelengths": 0.394, "birefringence_at_589_nm": 0.446, "abbe_number": 29, "onset_of_direct_absorption_at_1_per_μm_eV": 3.33, "onset_above_band_gap_eV": 0.17, "onset_of_direct_absorption_at_10_per_μm_eV": 5.66, "direct_absorption_at_589_nm_per_μm": 0, "efficiency_of_an_ideal_solar_cell_0.5_μm_thick_by_direct_absorption_percent": 1.0}, "ground_state": {"method": "r²SCAN", "program": "dft", "energy_above_hull_meV_per_atom": 0, "magnetic_order": "none"}, "notes_on_the_results": {"notes": ["Every transition is moved up by 1.52 eV, which makes the least direct gap 3.16 eV, as in HSE06. That is also its band gap.", "The transition across r²SCAN's least direct gap, at the zone-boundary point k = (0.5, 0.5, −0.5), is forbidden or nearly so: its Kane energy 2|p|²/m is under 0.01 eV. The first transition at that point whose mean Kane energy is 1 eV or more lies 2.64 eV higher.", "Some polarisation reaches 1 per μm at 3.31 eV, but from 3.50 to 5.40 eV none does, and only at 5.62 eV do they all. The first polarisation lies nearly perpendicular to the ab plane and the last at 21° from a, 75° apart. In between, the strongest absorption falls back to 0.00 per μm, at 3.67 eV.", "Up to 10 eV, the mean ε₂, smoothed by 0.1 eV, has 5 peaks, of which the lowest in energy and the most prominent are 15 at 5.8 eV, 1.0 at 7.1 eV, 1.1 at 7.8 eV and 4.6 at 9.8 eV.", "Sunlight (AM1.5G) offers 1.2 mA/cm² above the band gap of 3.16 eV, of which a film 500 nm thick on a mirror, with no reflection at its front, absorbs 0.4. With only the radiative loss of a perfect absorber with that gap, a film's efficiency would be 1.0%.", "A weaker band lies below the main absorption, and the onset at 1 per μm may be either's."]}, "run_times": {"this_property": ["HSE06 single point with band energies (9 atoms, 50 k-points, bands at 5 k-points): 14 s on 16 vCPUs (Intel Xeon).", "r²SCAN single point with independent-particle optics, 2 runs (9 atoms, 90 k-points): 11 s (1 k-point for the optics, 20 empty bands) and 3.6 min (41 empty bands, k·p interpolation between the k-points) on 4 vCPUs (AMD EPYC).", "Together these used 19 vCPU-minutes."]}}